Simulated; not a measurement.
{"formula": "CuNiF4", "space_group": "Pc", "property": "electric field gradients and quadrupole couplings", "method": {"name": "r²SCAN+U (U = 3 eV on Cu and 2.4 eV on Ni)", "program": "our DFT code", "known_error": "In our tests on 74 crystals, none a known magnet or with a U, 83 quadrupole couplings lay typically 10% from the measured ones, but small ones can be far off, and in four salts with nearly degenerate d orbitals Fe's Mössbauer splittings were mostly 1.6 to 3 times too large."}, "notes": ["The gradients are for atoms at rest. Vzz is the tensor's principal value of largest size. A coupling is the size of eQVzz/h, for the isotope's tabulated quadrupole moment Q (Stone, IAEA, INDC(NDS)-0833, 2021). A site's number counts its element's sites in the structure's order.", "The gradient at Ni is less sure than the known error says. In our repeats of gradients over 0.3 × 10²¹ V/m² that passed our other checks, our DFT code's and VASP's sizes differed by over a quarter at 17 of 48 sites of Ni and 12 of 44 of Ir, against 4% of all others.", "The gradients are those of the magnetic state, whose order, uneven filling of the orbitals or slight distortion can give a site a gradient or an asymmetry that the structure's symmetry forbids. Where it makes a site's atoms differ, the largest is given. An NQR line leaves out the hyperfine field of that order, which would split it.", "The remaining notes are on the crystal's structure and ground state.", "In our tests on five chlorides and bromides, the gap in r²SCAN with a U was up to 1.5 eV too narrow. We have tested no fluoride, whose gap may be several eV too narrow.", "r²SCAN+U can choose the wrong magnetic order, or give one to a crystal that really has none.", "Where Cu is beyond divalent, the gap and the moments can be false: r²SCAN with a U gave both to LaCuO₃, whose films are paramagnetic metals (Wang et al., arXiv:2504.07369, 2025).", "With a U, an order of the d orbitals can distort a crystal far more than it really does."], "caution": "The crystal's structure or ground state is in some doubt; see the notes after the results.", "structure": {"cell": {"a": 5.149, "b": 4.557, "c": 5.684, "beta": 93.23}, "sites": [["Cu", "2a", 0, 0.2504, 0], ["Ni", "2a", 0.4966, 0.2475, 0.7056], ["F", "2a", 0.1726, 0.0078, 0.712], ["F", "2a", 0.3313, 0.4812, 0.9618], ["F", "2a", 0.6667, 0.0101, 0.973], ["F", "2a", 0.8268, 0.4779, 0.7596]], "relaxed_in": "r²SCAN+U (U = 3 eV on Cu and 2.4 eV on Ni)", "starting_structure": "a calculated one from the Alexandria database"}, "values": {"sites": {"Cu": {"Vzz_1e21_V_per_m2": 24.3, "asymmetry": 0.74, "Vzz_axis": "towards a neighbouring F", "isotope": "63Cu", "quadrupole_coupling_size_MHz": 129, "highest_NQR_line_MHz": 70.3}, "Ni": {"Vzz_1e21_V_per_m2": -0.23, "asymmetry": 0.72, "isotope": "61Ni", "quadrupole_coupling_size_MHz": 0.898, "highest_NQR_line_MHz": 0.486}, "F1": {"Vzz_1e21_V_per_m2": 10.7, "asymmetry": 0.77}, "F2": {"Vzz_1e21_V_per_m2": -9.49, "asymmetry": 0.45}, "F3": {"Vzz_1e21_V_per_m2": -9.39, "asymmetry": 0.59}, "F4": {"Vzz_1e21_V_per_m2": -9.44, "asymmetry": 0.43}}}, "ground_state": {"method": "r²SCAN+U", "program": "our DFT code", "energy_above_hull_meV_per_atom": 17, "magnetic_order": "antiferromagnetic"}, "notes_on_the_results": {"notes": ["By Löwdin's projections, Cu's d orbitals hold 9.15 electrons, and dxy + dx²−y² − (dxz + dyz)/2 − dz² is +0.74, with z along the axis of Vzz. These counts move charge from anions to cations, so they compare only between sites with like neighbours, and to about 0.03 electron. A positive imbalance makes Vzz more positive, but uneven p orbitals, which aren't counted, often outweigh it.", "The remaining notes are on the crystal's structure and ground state.", "The crystal's relaxation began in space group Pnc2 with 12 atoms in the primitive cell, and didn't keep that symmetry.", "Another structure of this formula, one built by analogy with a form of LiCoF₄, in space group P2_1/c, lies 16 meV per atom below the crystal.", "The electrons with a U may settle in several states, and this is the lowest that a search found in this cell."]}, "run_times": {"this_property": ["Our DFT code, r²SCAN+U single point with electric field gradients (12 atoms, 280 k-points, spin-polarised): 88 s on 16 vCPUs (Intel Xeon).", "Our DFT code, r²SCAN+U single point (12 atoms, 280 k-points, spin-polarised): 74 s on 16 vCPUs (AMD EPYC).", "Together these used 43 vCPU-minutes."]}}